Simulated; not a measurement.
{"formula": "La5AuGe3", "space_group": "P-62m", "property": "relaxed structure and formation energy", "method": {"name": "r²SCAN", "program": "dft", "known_error": "On alloys and other crystals with few anions or none in our tests, it missed measured formation enthalpies by 0.05 eV per atom and volumes by 1.5% on average. Its competing phases and elements may have used any of our builds. Put on one zero, their energies agreed within 0.13 meV per atom in nine of ten, but about one magnetic run in fifty ended in another state."}, "notes": ["The values with spin–orbit coupling rest on a further run, with no atom moved and the spins started along c. All the others leave it out.", "The hull is built from a list of measured and predicted phases of these elements, in the same method. Most of those were relaxed by a learned potential and then loosely by DFT, which in a few left the potential's cell as it was.", "In our tests the cohesive energies of 22 transition metals missed by 0.4 eV per atom on average, and a compound carries its elements' errors in proportion.", "The states at the Fermi level are averaged over about 0.1 eV.", "A label such as La1 counts that element's sites, in the structure's order.", "The formation energy is relative to double hcp La, fcc Au and diamond Ge.", "Our list of phases has no other structure of this formula, so none was compared.", "r²SCAN can give a metal moments that are too large, or that the real one lacks, and can choose the wrong order."], "structure": {"cell": {"a": 9.293, "c": 6.85}, "sites": [["La", "3f", 0.2648, 0, 0], ["La", "3g", 0.7103, 0, 0.5], ["La", "4h", "1/3", "2/3", 0.2314], ["Au", "2e", 0, 0, 0.2804], ["Ge", "3f", 0.6144, 0, 0], ["Ge", "3g", 0.3733, 0, 0.5]], "relaxed_in": "r²SCAN", "before_relaxation": {"source": "a guess, made by putting other elements into a known structure and scaling its cell", "space_group": "P6_3/mcm", "cell": {"a": 9.463, "c": 6.564}, "sites": [["La", "4d", "1/3", "2/3", 0], ["La", "6g", 0.2747, 0, 0.25], ["Au", "2b", 0, 0, 0], ["Ge", "6g", 0.6206, 0, 0.25]]}}, "values": {"formation_energy_eV_per_atom": -0.839, "energy_above_hull_meV_per_atom": 119, "cohesive_energy_eV_per_atom": 4.7, "band_gap_eV": 0.0, "states_at_fermi_level_per_eV_per_atom": 0.49, "unenhanced_sommerfeld_coefficient_mJ_per_K2_per_mol_of_atoms": 1.15, "density_g_per_cm3": 7.19, "volume_Å3_per_atom": 28.46, "magnetic_order": "ferromagnetic", "kind_of_order_is_decided_in_this_method": true, "net_moment_μB_per_formula_unit": 1.71, "formation_energy_with_spin_orbit_eV_per_atom": -0.837, "band_gap_with_spin_orbit_eV": 0.0, "states_at_fermi_level_with_spin_orbit_per_eV_per_atom": 0.53, "dimensions_of_bonding": 3, "is_polar": false, "nearest_neighbours_Å": {"Au–Au": 3.01, "La–Au": 3.08, "La–Ge": 3.13, "La–La": 3.17}, "neighbours": {"La1": "2 Au at 3.12 Å, 5 Ge (2 at 3.17, 1 at 3.25 and 2 at 3.57 Å) and 4 La at 3.81 Å", "La2": "2 Au at 3.08 Å, 5 Ge (1 at 3.13, 2 at 3.15 and 2 at 3.54 Å) and 4 La at 3.79 Å", "La3": "8 La (1 at 3.17 and 7 at 3.68 to 3.81 Å) and 6 Ge (3 at 3.29 and 3 at 3.46 Å)", "Au": "1 Au at 3.01 Å and 6 La (3 at 3.08 and 3 at 3.12 Å)", "Ge1": "9 La at 3.17 to 3.54 Å", "Ge2": "9 La at 3.13 to 3.57 Å"}, "shortest_distances_of_other_pairs_Å": {"Au–Ge": 3.78}, "lowest_mixture_of_other_formulas": [{"formula": "La4Ge3", "space_group": "I-43d", "share_of_atoms": 0.778, "formation_energy_eV_per_atom": -0.974, "structure_is_by_analogy": true}, {"formula": "LaAu", "space_group": "Cmcm", "share_of_atoms": 0.222, "formation_energy_eV_per_atom": -0.9, "structure_is_from": "the Materials Project"}], "energy_above_that_mixture_meV_per_atom": 119}, "notes_on_the_results": {"notes": ["DFT reaches this structure both by itself and after a learned potential has taken the relaxation's first steps. No distortion of lower symmetry was looked for, except any that an order of spins or orbitals brings, so the crystal may be unstable against one.", "The crystal's relaxation began in space group P6_3/mcm with 18 atoms in the primitive cell, and didn't keep that symmetry."]}, "run_times": {"relaxation_and_ground_state": ["The learned potential PET-MAD, first guess at the structure, which DFT may not use (18 atoms): 12 s on 4 vCPUs (AMD EPYC).", "r²SCAN single point, 6 runs (18 atoms): from 21 s (80 k-points, light settings) to 1.8 min (36 k-points, spin-polarised) on 4 vCPUs (Intel Xeon), summing to 7.5 min.", "r²SCAN single point, 16 runs (spin-polarised): from 12 s (18 atoms, 96 k-points, light settings) to 4.0 min (36 atoms, 144 k-points) on 16 vCPUs, summing to 25 min.", "r²SCAN relaxation, 4 runs (spin-polarised): from 33 s (18 atoms, 36 k-points, 6 steps) to 10 min (36 atoms, 144 k-points, 4 steps) on 16 vCPUs (Intel Xeon), summing to 14 min.", "r²SCAN single point (36 atoms, 48 k-points, spin-polarised, light settings): 2.0 min on 16 vCPUs (Intel Xeon).", "r²SCAN single point with band energies (18 atoms, 216 k-points, bands at 68 k-points, spin-polarised): 1.7 min on 16 vCPUs (AMD EPYC).", "r²SCAN single point with density of states (18 atoms, 80 k-points, 640-point k-mesh for the density of states, spin-polarised): 1.9 min on 16 vCPUs (Intel Xeon).", "r²SCAN+SOC single point with density of states (18 atoms, 80 k-points, 640-point k-mesh for the density of states): 6.2 min on 16 vCPUs (Intel Xeon).", "Together these used 14 vCPU-hours."]}}